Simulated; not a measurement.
{"formula": "Ca5Sn2", "space_group": "Cccm", "property": "optical response and colour of a metal", "method": {"name": "r²SCAN", "program": "dft", "known_error": "In our tests on 21 metals, its reflectance near 633 nm missed the measured one by 4 percentage points in the median, but by 19 to 28 in copper, TiN and AuAl₂, and in an earlier test by 38 in VN."}, "notes": ["The spectrum is that of independent particles, without local fields or spin–orbit coupling. The free electrons' damping isn't calculated, but taken as 0.1 eV. The transitions between bands are smeared by 0.1 eV, and their lifetimes, which would smooth peaks and dips, are left out.", "A reflectance is a flat surface's at normal incidence, and the colour is that of its mirror reflection in daylight. They and ε are means over polarisations. The film is free-standing and has that mean ε, and the sunlight is AM1.5G. The sphere is far smaller than the wavelength, and a value for a range is a mean over photon energy."], "caution": "Some of these results are doubtful; see the notes after them.", "structure": {"cell": {"a": 7.682, "b": 16.65, "c": 7.121}, "sites": [["Ca", "4a", 0, 0, 0.25], ["Ca", "8h", 0, 0.2344, 0.25], ["Ca", "8l", 0.1541, 0.4126, 0], ["Sn", "8l", 0.2508, 0.6116, 0]], "relaxed_in": "r²SCAN", "starting_structure": "a calculated one from the Alexandria database"}, "values": {"unscreened_plasma_energy_of_free_electrons_eV": null, "polarisation_of_plasmon_and_onset": "none, as they are those of the mean ε", "lowest_plasmon_eV": null, "interband_onset_eV": null, "reflectance_percent": {"450 nm": 49, "550 nm": 53, "633 nm": 53, "650 nm": 53}, "permittivity_at_633_nm": {"ε1": 7.4, "ε2": 24}, "interband_ε2": {"0.5 eV": 8.0, "0.75 eV": 9.8, "1 eV": 12, "1.25 eV": 11, "1.5 eV": 12, "2 eV": 24, "3 eV": 11, "5 eV": 4.3}, "colour_CIELAB": {"L*": 77, "a*": 0, "b*": 3, "C*": 3}, "sunlight_absorbed_by_an_opaque_piece_percent": 52, "daylight_through_a_10_nm_film_percent": 23, "width_of_hyperbolic_range_eV": 0.0, "absorption_of_a_small_sphere_in_water_um2_per_um3": {"400 to 700 nm": 16, "700 to 1350 nm": 3.1}, "mean_interband_ε2_from_800_to_2500_nm": 11}, "ground_state": {"method": "r²SCAN", "program": "dft", "energy_above_hull_meV_per_atom": 50, "magnetic_order": "none"}, "notes_on_the_results": {"notes": ["In this method it is a semimetal, whose few free carriers depend on how the Fermi level is smeared. Their plasma energy comes out about 0.6 eV, which is too rough to count as a value, and the plasmon gets none either.", "Up to 8 eV, the mean ε₂ of the transitions between bands has a local peak of 24 at 1.9 eV. It is already over 1 at 0.3 eV, the lowest energy that is looked at, so no onset is given.", "At 633 nm, by axis, ε is 13 + 34i along a, 1.5 + 20i along b and 7.6 + 18i along c. Depending on the polarisation, it reflects 58% along a, 52% along b and 47% along c, a contrast of 11 points.", "The absorption of a small sphere of it in water has no strong, clear peak between 0.5 and 5 eV, but rises to 102 μm² per μm³ by 5 eV. The sphere's plasmon needs ε₁ near −3.5 and a small ε₂.", "From 2.10 eV to 2.99 eV, ε₁ is negative for one polarisation and positive for another. But to count as hyperbolic it has to be larger in size than ε₂ in both, and no such range is 0.05 eV wide. Within that stretch it comes nearest at 2.40 eV, where ε is −6.6 + 19i along a, −0.08 + 14i along b and 2.9 + 14i along c.", "The remaining notes are on the crystal's structure and ground state.", "The ground state's bands, in r²SCAN, touch or overlap only slightly, and that functional can close a real gap."]}, "run_times": {"this_property": ["r²SCAN single point with independent-particle optics (14 atoms, 144 k-points, 172 empty bands, k·p interpolation between the k-points): 45 min on 4 vCPUs (AMD EPYC 9R45)."]}}